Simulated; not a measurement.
{"formula": "AgRuF6", "space_group": "R-3", "property": "magnetic ground state among collinear orders", "method": {"name": "r²SCAN", "program": "dft", "known_error": "On insulators without a U in our tests, it told rightly whether a magnet has a net moment or is an antiferromagnet in 124 of 135, missed measured ordered moments by 0.4 μB on average, and gave an order to 9 of 22 that really have none. Its competing phases and elements may have used one too. Put on one zero, their energies agreed within 0.13 meV per atom in nine of ten, but about one magnetic run in fifty ended in another state."}, "notes": ["The moments are spins alone, and a site's is that within a sphere whose radius is about 0.4 of its atom's shortest bond. That holds only a third to three quarters of a 4d or 5d ion's spin.", "The nearest spins form triangles, whose three spins can't all be opposed. So a non-collinear order, which this search leaves out, may be lower."], "caution": "Some of these results are doubtful; see the notes after them.", "structure": {"cell": {"a": 5.192, "c": 15.069}, "sites": [["Ag", "3a", 0, 0, 0], ["Ru", "3b", 0, 0, 0.5], ["F", "18f", 0.0174, 0.3022, 0.4274]], "relaxed_in": "r²SCAN", "starting_structure": "a calculated one from the Alexandria database"}, "values": {"magnetic_order": "antiferromagnetic", "kind_of_order_is_decided_in_this_method": true, "net_moment_μB_per_formula_unit": 0.0, "site_moments_μB": {"Ru": [1.58, -1.58], "F": [0.11, -0.11]}, "list_of_orders": [{"order": "the ground state's order (spins opposed in 2/3 of the Ru–Ru pairs at 5.19 Å and 1/3 at 5.85 Å)", "energy_meV_per_magnetic_atom": -2.5}, {"order": "spins opposed in none of the Ru–Ru pairs at 5.19 Å and all at 5.85 Å", "energy_meV_per_magnetic_atom": -1.9}, {"order": "spins opposed in 2/3 of the Ru–Ru pairs at 5.19 Å and 2/3 at 5.85 Å", "energy_meV_per_magnetic_atom": -1.7}, {"order": "parallel spins", "energy_meV_per_magnetic_atom": 0}]}, "ground_state": {"method": "r²SCAN", "program": "dft", "energy_above_hull_meV_per_atom": 0}, "notes_on_the_results": {"notes": ["By their coarse meshes of k-points, the list's energies can be several meV off.", "Spins are opposed in 2/3 of the Ru–Ru pairs at 5.19 Å and in 1/3 at 5.85 Å. The spins form alternating (101) layers, 4.3 Å apart.", "This is the lowest state found from five collinear starts. The list's distances and energies, per Ru, are from rougher runs with fewer k-points, on the structure relaxed from parallel spins. With the full k-points, and relaxed only where that promised a gain, this state lies 2.5 meV per Ru below parallel spins. Relaxing this order promised next to no gain, so its structure is the one to which the parallel start relaxed. The list leaves out the state without moments, which lies at +1346.", "Without a U, the gap in r²SCAN of a compound with moments on an open d shell can be several times too narrow.", "The ground state leaves out spin–orbit coupling, which is strong on Ru, and can change or remove the moments, and with them the order and any gap."]}}